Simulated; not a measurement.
{"conductor": "TiC (rock salt)", "boundary": "Σ3 (11-1)/(-1-15)[1-10] asymmetric tilt boundary", "disorientation_deg": 60.0, "series": ["The resistance of grain boundaries in TiC (rock salt): the misorientation of the (111) twin, on other planes through [1-10]", "The resistance of the Σ3 (11-1)/(-1-15)[1-10] asymmetric tilt boundary in cubic conductors"], "method": "Landauer transmission at zero bias between two semi-infinite perfect crystals, from plane-wave PAW DFT in our DFT code, in r²SCAN, PBEsol and LAK (the meta-GGA of Lebeda, Aschebrock and Kümmel), all on one structure. The junction's potential comes from a slab of 170 atoms, with about 25 Å or more of each crystal, k-points that span 57 Å or more, Fermi–Dirac occupations at 300 K and no search for lower electronic states. Each crystal's potential comes from a bulk run of its own. The plane waves fade out smoothly around 390 eV in r²SCAN, 390 eV in PBEsol and 570 eV in LAK. The conductance per area, G, is averaged over the electrons' energies at 300 K, with the atoms at rest, and is summed over 1,771 inequivalent k-points in r²SCAN, which the program refined. With G₁ and G₂ the perfect crystals' ballistic conductances, the specific resistance is 1/G − (1/G₁ + 1/G₂)/2, a formula that takes the arriving electrons' directions to be randomised. 1 fΩ m² is 10⁻¹⁵ Ω m². In r²SCAN, PBEsol and LAK we left out the program's second self-consistent run, at 300 K and on refined k-points.", "structure_found_by": "The clean boundary is flat, ordered and at 0 K. 1,488 trials on interatomic potentials, ranked by the learned potential PET-MAD, proposed its forms, at the crystal's own composition. r²SCAN relaxed the best in a periodic bicrystal, whose boundaries are about 15 Å apart, and this is the lowest that ended soundly, or the simplest that ties with it. It was then set between two perfect crystals at r²SCAN's lattice, which were held at the offset of that bicrystal's grains, and r²SCAN relaxed the 21 Å between them again, in a slab with about 7 Å or more of each.", "tests": "On 15 ordered grain boundaries in 11 conductors, 25 Å of each crystal in the slab changed the resistance by at most 0.5%. Relaxing a region about 10 Å thicker around each of those boundaries changed its resistance by at most 2%. As a second code, SIESTA with TBtrans repeated 200 of our smaller ordered boundaries in PBEsol, on the same structures and by the same formula. Of those, 95 had a guest, and 183 were drawn at random. It gave no result on 2 more. Our DFT code's whole resistance differed from SIESTA's by a median 1.3%, and by at most 20%.", "lab_check": "We found no usable measurement of the resistance of a boundary or fault in such a compound. On elemental metals' clean boundaries this method missed its lab check, as in earlier studies, since real polycrystals resisted up to several times as much.", "doubts": ["Some of these results are doubtful; see the notes after them."], "results": {"r²SCAN": {"specific_resistance_fOhm_m2": 30.7, "conductance_per_fOhm_m2": 0.02956, "perfect_crystal's_ballistic_conductance_per_fOhm_m2": {"lower grain": 0.333, "upper grain": 0.314}, "percent_of_channels_reflected": {"lower grain": 91.1, "upper grain": 90.6}, "percent_that_must_reflect_for_want_of_a_channel_at_the_same_wavevector_of_this_cell": {"lower grain": 40.0, "upper grain": 36.0}, "program's_estimate_of_the_k_sum's_error_in_the_conductance_percent": 0.9}, "PBEsol": {"specific_resistance_fOhm_m2": 26.4, "conductance_per_fOhm_m2": 0.03393, "perfect_crystal's_ballistic_conductance_per_fOhm_m2": {"lower grain": 0.329, "upper grain": 0.312}, "percent_of_channels_reflected": {"lower grain": 89.7, "upper grain": 89.1}, "percent_that_must_reflect_for_want_of_a_channel_at_the_same_wavevector_of_this_cell": {"lower grain": 41.0, "upper grain": 38.0}, "program's_estimate_of_the_k_sum's_error_in_the_conductance_percent": 0.9}, "LAK": {"specific_resistance_fOhm_m2": 33.2, "conductance_per_fOhm_m2": 0.02757, "perfect_crystal's_ballistic_conductance_per_fOhm_m2": {"lower grain": 0.336, "upper grain": 0.318}, "percent_of_channels_reflected": {"lower grain": 91.8, "upper grain": 91.3}, "percent_that_must_reflect_for_want_of_a_channel_at_the_same_wavevector_of_this_cell": {"lower grain": 39.0, "upper grain": 35.0}, "program's_estimate_of_the_k_sum's_error_in_the_conductance_percent": 0.9}}, "range_across_methods_as_percent_of_their_mean": 22.8, "resistivity_that_one_such_boundary_across_a_line_every_10_nm_would_add_uOhm_cm": {"r²SCAN": 307, "PBEsol": 264, "LAK": 332}, "copper_calculated_likewise": {"boundary": "Σ5 (210)[001] symmetric tilt boundary", "specific_resistance_fOhm_m2": {"r²SCAN": 0.142, "PBEsol": 0.14, "LAK": 0.146}, "this_boundary's_over_that": {"r²SCAN": 220, "PBEsol": 190, "LAK": 230}}, "the_boundary": {"about": "In r²SCAN, for the clean boundary in the periodic bicrystal. A bond joins unlike atoms within 2.7 Å. An atom is disturbed if its neighbours lie, as a root mean square, over a tenth of the shortest bond from their places in either grain.", "lattice_constants_A": [4.328, 4.328, 4.328], "energy_J_m2": 2.398, "excess_volume_A3_per_A2": 0.23, "repeat's_area_A2": 24.3, "the_boundary's_plane_is": "no mirror or glide plane", "disturbed_atoms_per_nm2": 65.8, "net_bonds_missing_per_nm2": 12.3, "shortest_distances_A": {"bicrystal": {"C–C": 1.41, "C–Ti": 2.0, "Ti–Ti": 2.8}, "bulk": {"C–C": 3.06, "C–Ti": 2.16, "Ti–Ti": 3.06}}}, "its_electrons": {"method": "r²SCAN", "percent_reflected_at_0.15_eV_below_the_Fermi_level_at_it_and_0.15_eV_above": [93, 91, 92]}, "structure": {"repeat_in_the_plane_A": [[3.0601, 0.0, 0.0], [1.53, 7.9503, 0.0]], "lower_crystal": {"fills_the_heights_below_A": 4.862, "vectors_A": [[-1.53, -2.6501, 0.0], [1.53, -2.6501, 0.0], [0.0, -1.7667, 2.4985]], "atoms_A": [["Ti", 1.53, 7.95, 7.986], ["C", 1.53, 4.417, 9.235]]}, "atoms_between_A": [["Ti", 3.06, 1.767, 5.475], ["Ti", 3.06, 7.068, 5.472], ["Ti", 1.53, 4.415, 5.474], ["C", 1.53, 6.183, 6.731], ["C", 3.06, 3.535, 6.733], ["C", 1.53, 0.886, 6.732], ["Ti", 3.06, 5.299, 7.948], ["Ti", 0.0, 0.005, 7.955], ["Ti", 1.53, 2.651, 7.967], ["C", 3.06, 7.074, 9.218], ["C", 1.53, 4.407, 9.24], ["C", 3.06, 1.781, 9.24], ["Ti", 1.53, 6.18, 10.39], ["Ti", 1.53, 0.899, 10.449], ["Ti", 3.06, 3.537, 10.45], ["C", 3.06, 5.293, 11.705], ["C", 3.06, 0.049, 11.726], ["C", 1.53, 2.63, 11.849], ["Ti", 3.06, 7.07, 12.783], ["Ti", 1.53, 4.457, 12.914], ["Ti", 3.06, 1.793, 12.979], ["C", 1.53, 6.205, 13.987], ["C", 3.06, 3.49, 14.596], ["C", 1.53, 7.139, 15.125], ["Ti", 3.06, 5.576, 15.149], ["C", 3.06, 2.266, 15.291], ["Ti", 1.53, 0.635, 15.641], ["Ti", 1.53, 3.561, 16.569], ["C", 3.06, 4.965, 17.054], ["Ti", 1.53, 6.515, 17.444], ["C", 1.53, 0.067, 17.692], ["Ti", 3.06, 1.466, 18.309], ["C", 1.53, 2.935, 18.571], ["Ti", 3.06, 4.42, 19.065], ["C", 1.53, 5.911, 19.459], ["Ti", 3.06, 7.352, 19.914], ["C", 3.06, 0.9, 20.264], ["Ti", 1.53, 2.376, 20.734], ["C", 3.06, 3.832, 21.13], ["Ti", 1.53, 5.303, 21.546], ["C", 3.06, 6.79, 21.948], ["Ti", 3.06, 0.305, 22.388], ["C", 1.53, 1.776, 22.785], ["Ti", 3.06, 3.253, 23.214], ["C", 1.53, 4.723, 23.623], ["Ti", 3.06, 6.193, 24.04], ["C", 1.53, 7.666, 24.453], ["Ti", 1.53, 1.191, 24.872], ["C", 3.06, 2.658, 25.285], ["Ti", 1.53, 4.133, 25.704]], "upper_crystal": {"fills_the_heights_above_A": 25.911, "vectors_A": [[3.0601, 0.0, 0.0], [1.53, 7.9503, 0.0], [0.0, 2.9445, 0.8328]], "atoms_A": [["Ti", 3.06, 13.258, 21.539], ["C", 3.06, 9.725, 22.788]]}}, "notes_on_the_results": {"doubts": ["In the transmission's longer slab r²SCAN leaves a force of 0.20 eV/Å on a relaxed atom."]}, "run_times": ["r²SCAN relaxation between two leads, in our DFT code (85 atoms): 95 s on 32 vCPUs (Intel Xeon).", "r²SCAN transmission in our DFT code (170 atoms): 148 s on one H100.", "PBEsol transmission in our DFT code (170 atoms): 145 s on one H100.", "LAK transmission in our DFT code (170 atoms): 189 s on one H100."]}